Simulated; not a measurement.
{"formula": "YAu3Ga", "space_group": "Pnma", "property": "electric field gradients and quadrupole couplings", "method": {"name": "r²SCAN", "program": "dft", "known_error": "These runs use's own PAW data, which differ from the ground state's."}, "notes": ["The gradients are for atoms at rest. Vzz is the tensor's principal value of largest size. A coupling is the size of eQVzz/h, for the isotope's tabulated quadrupole moment Q (Stone, IAEA, INDC(NDS)-0833, 2021). A site's number counts its element's sites in the structure's order.", "Spin–orbit coupling is left out, which can move the gradients at and beside Au. In our tests it moved some heavy elements' by next to nothing, and Bi's in Bi₂Se₃ by over half."], "caution": "Some of these results are doubtful; see the notes after them.", "values": {"sites": {"Y": {"Vzz_1e21_V_per_m2": -6.94, "asymmetry": 0.68}, "Au1": {"Vzz_1e21_V_per_m2": -14.5, "asymmetry": 0.61, "Vzz_axis": "towards a neighbouring Au", "isotope": "197Au", "quadrupole_coupling_size_MHz": 191, "highest_NQR_line_MHz": 102}, "Au2": {"Vzz_1e21_V_per_m2": -13.2, "asymmetry": 0.39, "Vzz_axis": "towards a neighbouring Au", "isotope": "197Au", "quadrupole_coupling_size_MHz": 175, "highest_NQR_line_MHz": 89.7}, "Au3": {"Vzz_1e21_V_per_m2": 17.1, "asymmetry": 0.99, "isotope": "197Au", "quadrupole_coupling_size_MHz": 226, "highest_NQR_line_MHz": 130}, "Ga": {"Vzz_1e21_V_per_m2": 5.95, "asymmetry": 0.94, "isotope": "69Ga", "quadrupole_coupling_size_MHz": 24.6, "highest_NQR_line_MHz": 14.0}}}, "structure": {"cell": {"a": 8.983, "b": 4.74, "c": 9.144}, "sites": [["Y", "4c", 0.2362, 0.25, 0.0022], ["Au", "4c", 0.0734, 0.25, 0.3962], ["Au", "4c", 0.392, 0.25, 0.3447], ["Au", "4c", 0.3957, 0.25, 0.6569], ["Ga", "4c", 0.1114, 0.25, 0.6727]], "relaxed_in": "r²SCAN", "starting_structure": "a calculated one from the Alexandria database"}, "ground_state": {"method": "r²SCAN", "program": "dft", "energy_above_hull_meV_per_atom": 20, "magnetic_order": "none"}, "notes_on_the_results": {"notes": ["By Löwdin's projections in the DFT code, Au1's d orbitals hold 9.64 electrons, and dxy + dx²−y² − (dxz + dyz)/2 − dz² is +0.04, with z along the axis of Vzz; Au2's d orbitals hold 9.66 electrons, and dxy + dx²−y² − (dxz + dyz)/2 − dz² is +0.01, with z along the axis of Vzz; Au3's d orbitals hold 9.62 electrons, and dxy + dx²−y² − (dxz + dyz)/2 − dz² is −0.04, with z along the axis of Vzz. These counts move charge from anions to cations, so they compare only between sites with like neighbours, and to about 0.03 electron. A positive imbalance makes Vzz more positive, but uneven p orbitals, which aren't counted, often outweigh it.", "The gradient at Au1, Au2 and Au3 is less sure than the known error says. Those of linear gold(I) were 11 to 38% too small, and those of square-planar gold(III) up to 1.9 mm/s off, most of all where the measured one is near zero.", "At Y and Ga, a coarser mesh of k-points may change the gradient by up to a quarter, or by 0.04 × 10²¹ V/m² where it is small.", "Where the asymmetry is near 1, Vzz's sign and axis say little."]}, "run_times": {"this_property": ["r²SCAN single point with electric field gradients (20 atoms, 500 k-points): 96 s on 16 vCPUs (Intel Xeon).", "r²SCAN single point with electric field gradients on a coarser k-mesh as a check (20 atoms, 224 k-points): 1.8 min on 4 vCPUs (Intel Xeon).", "r²SCAN single point (20 atoms, 224 k-points): 59 s on 16 vCPUs (Intel Xeon).", "Together these used 48 vCPU-minutes."]}}